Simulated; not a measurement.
{"formula": "La6In5Sn", "space_group": "Cmmm", "property": "relaxed structure and formation energy", "method": {"name": "r²SCAN", "program": "dft", "known_error": "On alloys and other crystals with few anions or none in our tests, it missed measured formation enthalpies by 0.05 eV per atom and volumes by 1.5% on average. Its competing phases and elements may have used any of our builds. Put on one zero, their energies agreed within 0.13 meV per atom in nine of ten, but about one magnetic run in fifty ended in another state."}, "notes": ["A learned potential took the relaxation's first steps, and DFT finished it. No distortion of lower symmetry was looked for, except any that an order of spins or orbitals brings, so the crystal may be unstable against one.", "The values with spin–orbit coupling rest on a further run, with no atom moved. All the others leave it out.", "The hull is built from a list of measured and predicted phases of these elements, in the same method. Most of those were relaxed by a learned potential and then loosely by DFT, which in a few left the potential's cell as it was.", "The states at the Fermi level are averaged over about 0.1 eV.", "A label such as La1 counts that element's sites, in the structure's order.", "The formation energy is relative to double hcp La, tetragonal In and grey Sn.", "Our list of phases has no other structure of this formula, so none was compared.", "r²SCAN puts grey tin, the reference for Sn, about 0.1 eV per atom too far below white tin, the metal (against the real difference in Mehl et al., arXiv:2010.07168). So a metal's formation energy can be about 0.1 eV too high for each Sn atom, as our fit to measured intermetallics also finds, with a wide scatter. That changes its energy above the hull only where elemental Sn is a competing phase."], "structure": {"cell": {"a": 5.588, "b": 16.812, "c": 7.905}, "sites": [["La", "4k", 0, 0, 0.2545], ["La", "8n", 0, 0.3356, 0.2488], ["In", "2b", 0.5, 0, 0], ["In", "4i", 0, 0.1671, 0], ["In", "4j", 0, 0.1725, 0.5], ["Sn", "2c", 0.5, 0, 0.5]], "relaxed_in": "r²SCAN", "before_relaxation": {"source": "a calculated one from the Alexandria database", "space_group": "Cmmm", "cell": {"a": 5.596, "b": 16.846, "c": 7.853}, "sites": [["La", "4k", 0, 0, 0.2536], ["La", "8n", 0, 0.3353, 0.2486], ["In", "2b", 0.5, 0, 0], ["In", "4i", 0, 0.1669, 0], ["In", "4j", 0, 0.1719, 0.5], ["Sn", "2c", 0.5, 0, 0.5]]}}, "values": {"formation_energy_eV_per_atom": -0.666, "energy_above_hull_meV_per_atom": 49, "cohesive_energy_eV_per_atom": 3.9, "band_gap_eV": 0.0, "states_at_fermi_level_per_eV_per_atom": 0.4, "unenhanced_sommerfeld_coefficient_mJ_per_K2_per_mol_of_atoms": 0.95, "density_g_per_cm3": 6.83, "volume_Å3_per_atom": 30.94, "magnetic_order": "none", "formation_energy_with_spin_orbit_eV_per_atom": -0.671, "band_gap_with_spin_orbit_eV": 0.0, "states_at_fermi_level_with_spin_orbit_per_eV_per_atom": 0.4, "dimensions_of_bonding": 3, "is_polar": false, "nearest_neighbours_Å": {"La–In": 3.38, "La–Sn": 3.4}, "neighbours": {"La1": "2 Sn at 3.40 Å, 6 In (2 at 3.44, 2 at 3.45 and 2 at 3.49 Å) and 6 La (1 at 3.88, 4 at 3.93 and 1 at 4.02 Å)", "La2": "7 In at 3.38 to 3.45 Å, 1 Sn at 3.40 Å and 6 La (3 at 3.93, 1 at 3.97 and 2 at 4.01 Å)", "In1": "8 La (4 at 3.39 and 4 at 3.44 Å)", "In2": "8 La (4 at 3.42 and 4 at 3.45 Å)", "In3": "8 La (2 at 3.38, 4 at 3.43 and 2 at 3.49 Å)", "Sn": "8 La at 3.40 Å [cube]"}, "shortest_distances_of_other_pairs_Å": {"In–In": 3.82, "In–Sn": 3.95}, "lowest_mixture_of_other_formulas": [{"formula": "LaIn", "space_group": "I4/mmm", "share_of_atoms": 0.694, "formation_energy_eV_per_atom": -0.66, "structure_is_from": "our own calculations"}, {"formula": "La4Sn3", "space_group": "I-43d", "share_of_atoms": 0.194, "formation_energy_eV_per_atom": -0.931, "structure_is_by_analogy": true}, {"formula": "La3In5", "space_group": "Cmcm", "share_of_atoms": 0.111, "formation_energy_eV_per_atom": -0.686, "structure_is_by_analogy": true}], "energy_above_that_mixture_meV_per_atom": 49}, "notes_on_the_results": {"notes": ["The relaxed crystal is itself among the listed phases, one from Alexandria.", "No lower state came from starting with parallel spins."]}, "run_times": {"relaxation_and_ground_state": ["The learned potential PET-MAD, first guess at the structure, which DFT may not use (12 atoms): 9 s on 4 vCPUs (AMD EPYC).", "r²SCAN single point, 2 runs (12 atoms): 11 s (120 k-points, light settings) and 24 s (24 k-points, spin-polarised) on 4 vCPUs (AMD EPYC).", "r²SCAN single point, 3 runs (12 atoms): from 7 s (300 k-points) to 12 s (120 k-points, spin-polarised, light settings) on 16 vCPUs (AMD EPYC), summing to 30 s.", "r²SCAN relaxation, 2 runs (12 atoms, 120 k-points): 11 s (2 steps) and 24 s (8 steps) on 16 vCPUs (AMD EPYC).", "r²SCAN single point with band energies (12 atoms, 144 k-points, bands at 124 k-points): 22 s on 16 vCPUs (AMD EPYC).", "r²SCAN single point with density of states (12 atoms, 48 k-points, 384-point k-mesh for the density of states): 13 s on 16 vCPUs (AMD EPYC).", "r²SCAN+SOC single point with density of states (12 atoms, 48 k-points, 384-point k-mesh for the density of states): 56 s on 16 vCPUs (AMD EPYC).", "Together these used 45 vCPU-minutes."]}}